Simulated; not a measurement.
{"formula": "RhPdIn2", "space_group": "P4/mmm", "property": "orbital make-up of the electronic states", "method": {"name": "r²SCAN, with Löwdin's projections of the states", "program": "our DFT code", "known_error": "In our tests on 61 crystals, our DFT code and VASP agreed within 0.05 eV on a centre and 1 point on a share nine times in ten, but another choice of orbitals often changes a share by 10 to 60% of itself, and typically moves a centre by 0.1 eV, or by 0.3 for an early metal's d and 0.7 for a metal's p."}, "notes": ["Our DFT code projects the states on free atoms' orbitals, made orthogonal by Löwdin's method, and our own script averages over energy, so counts and shares are approximate.", "A shell's centre is the mean energy of the middle 80% of its filled states, over all its element's atoms, and its marks are the means around their 10% and 90% points. Its count includes its share of the bonds, so a formally empty shell has one too.", "Energies are from the Fermi level, and states are counted down to −12 eV, or −17 for In 5s and In 5p. A shell may have gaps between its marks, so its centre is a mean and needn't be a level. Weight in a distant band can pull a mark far out, and the centre too.", "Densities of states are of both spins, and are converged to about 5%, except beside narrow peaks and in dips. Those at the Fermi level are averaged over about 0.1 eV, so beside a steep edge they take in its tail.", "The rest of the states lies in shells that aren't named, such as most elements' outer s, or in no orbital, as between the atoms. Most metals' empty p shells aren't projected on, so their neighbours' counts and shares take in part of that weight.", "These states are calculated without spin–orbit coupling, which would split In 5p."], "values": {"filled_shells": {"Rh 4d": {"electrons_per_atom": 8.5, "centre_eV": -2.5, "lower_mark_eV": -4.5, "upper_mark_eV": -1.2}, "Pd 4d": {"electrons_per_atom": 9.4, "centre_eV": -3.44, "lower_mark_eV": -5.0, "upper_mark_eV": -2.0}, "In 5s": {"electrons_per_atom": 1.0, "centre_eV": -6.98, "lower_mark_eV": -9.2, "upper_mark_eV": -3.6}, "In 5p": {"electrons_per_atom": 2.0, "centre_eV": -4.12, "lower_mark_eV": -7.8, "upper_mark_eV": -1.0}}, "states_at_the_fermi_level_per_eV_per_atom": 0.49, "mean_states_per_eV_per_atom_in_ranges_from_the_fermi_level": {"−1.5 to 0 eV": 0.4, "−0.3 to 0 eV": 0.43, "0 to 0.3 eV": 0.46, "0 to 1.5 eV": 0.35}, "shares_at_the_fermi_level_percent": {"Rh 4d": 46, "In 5p": 30, "Pd 4d": 13, "In 5s": 5, "the rest": 8}, "states_at_the_fermi_level_per_eV_per_atom_of_its_element": {"Rh 4d": 0.89, "Pd 4d": 0.25, "In 5s": 0.047, "In 5p": 0.29}}, "structure": {"cell": {"a": 3.155, "c": 6.813}, "sites": [["Rh", "1a", 0, 0, 0], ["Pd", "1b", 0, 0, 0.5], ["In", "2h", 0.5, 0.5, 0.2442]], "relaxed_in": "r²SCAN", "starting_structure": "a calculated one from the Alexandria database"}, "ground_state": {"method": "r²SCAN", "program": "our DFT code", "energy_above_hull_meV_per_atom": 17, "magnetic_order": "none"}, "notes_on_the_results": {"notes": ["Within 1.5 eV of the Fermi level the density of states, per eV and atom and averaged over about 0.1 eV, is highest (0.84) at the lower end of that range. Within 1.5 eV of the Fermi level it is lowest (0.22) at the upper end of that range."]}, "run_times": {"this_property": ["Our DFT code, r²SCAN single point with density of states (4 atoms, 605 k-points, 4,410-point k-mesh for the density of states): 19 s on 4 vCPUs (AMD EPYC)."]}}